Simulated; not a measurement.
{"formula": "C10H7Cu3I2N2S", "space_group": "C2/m", "property": "orbital make-up of the electronic states", "method": {"name": "r²SCAN+rVV10, with Löwdin's projections of the states", "program": "our DFT code", "known_error": "In our tests on 61 crystals, our DFT code and VASP agreed within 0.05 eV on a centre and 1 point on a share nine times in ten, but another choice of orbitals often changes a share by 10 to 60% of itself, and typically moves a centre by 0.1 eV, or by 0.3 for an early metal's d and 0.7 for a metal's p."}, "notes": ["Our DFT code projects the states on free atoms' orbitals, made orthogonal by Löwdin's method, and our own script averages over energy, so counts and shares are approximate.", "A shell's centre is the mean energy of the middle 80% of its filled states, over all its element's atoms, and its marks are the means around their 10% and 90% points. Its count includes its share of the bonds, so a formally empty shell has one too.", "Energies are from the valence-band top, and states are counted down to −12 eV. A shell may have gaps between its marks, so its centre is a mean and needn't be a level. Weight in a distant band can pull a mark far out, and the centre too.", "The shares of the highest filled and the lowest empty state are means over any states that are degenerate with them. Those within 0.3 eV can differ, since a flatter band nearby can outweigh that state.", "The rest of the states lies in shells that aren't named, such as most elements' outer s, or in no orbital, as between the atoms. Most metals' empty p shells aren't projected on, so their neighbours' counts and shares take in part of that weight.", "These states are calculated without spin–orbit coupling, which would split I 5p.", "The remaining notes are on the crystal's structure and ground state.", "r²SCAN binds monovalent Cu in halides too weakly against divalent Cu and the metal, by 0.3 to 0.5 eV for each Cu atom in our tests against measurement. So it makes the real CuCl, CuBr and CuI unstable, and halides with less Cu too stable.", "r²SCAN+rVV10 puts Cu's and Ag's filled d levels too high, so such a compound's gap is typically 0.6 to 1.1 eV too narrow, and can close."], "caution": "Some of these results are doubtful; see the notes after them.", "structure": {"cell": {"a": 12.186, "b": 9.371, "c": 11.899, "beta": 106.03}, "sites": [["Cu", "4i", 0.044, 0, 0.9129], ["Cu", "8j", 0.1852, 0.1977, 0.9002], ["C", "4i", 0.2983, 0, 0.1282], ["C", "4i", 0.3387, 0, 0.366], ["C", "4i", 0.3579, 0, 0.4935], ["C", "4i", 0.3973, 0, 0.7376], ["C", "8j", 0.1122, 0.3719, 0.3232], ["C", "8j", 0.1315, 0.3716, 0.4437], ["C", "8j", 0.1691, 0.3747, 0.6989], ["N", "8j", 0.1887, 0.3736, 0.8152], ["H", "4i", 0.4132, 0, 0.8318], ["H", "8j", 0.1024, 0.2713, 0.2765], ["H", "8j", 0.1366, 0.2695, 0.4876], ["H", "8j", 0.1584, 0.2701, 0.6586], ["S", "4i", 0.2686, 0, 0.9773], ["I", "4g", 0, 0.2387, 0], ["I", "4i", 0.0434, 0, 0.6973]], "relaxed_in": "r²SCAN+rVV10", "starting_structure": "a measured one from the Crystallography Open Database"}, "values": {"filled_shells": {"Cu 3d": {"electrons_per_atom": 9.8, "centre_eV": -1.81, "lower_mark_eV": -3.4, "upper_mark_eV": -0.7}, "C 2p": {"electrons_per_atom": 2.6, "centre_eV": -5.91, "lower_mark_eV": -10.2, "upper_mark_eV": -2.1}, "N 2p": {"electrons_per_atom": 3.2, "centre_eV": -6.12, "lower_mark_eV": -9.3, "upper_mark_eV": -3.0}, "H 1s": {"electrons_per_atom": 0.7, "centre_eV": -6.81, "lower_mark_eV": -10.3, "upper_mark_eV": -4.1}, "S 3p": {"electrons_per_atom": 4.3, "centre_eV": -4.54, "lower_mark_eV": -7.7, "upper_mark_eV": -0.8}, "I 5p": {"electrons_per_atom": 5.5, "centre_eV": -2.53, "lower_mark_eV": -4.7, "upper_mark_eV": -0.6}}, "shares_within_0.3_eV_of_the_valence_band_top_percent": {"Cu 3d": 52, "I 5p": 23, "S 3p": 13, "C 2p": 5, "N 2p": 4, "the rest": 4}, "shares_within_0.3_eV_of_the_conduction_band_bottom_percent": {"C 2p": 65, "N 2p": 23, "Cu 3d": 3, "I 5p": 1, "S 3p": 1, "the rest": 7}, "shares_of_the_highest_filled_state_percent": {"Cu 3d": 46, "I 5p": 25, "S 3p": 15, "C 2p": 6, "N 2p": 5, "the rest": 3}, "shares_of_the_lowest_empty_state_percent": {"C 2p": 62, "N 2p": 24, "Cu 3d": 4, "I 5p": 1, "the rest": 9}}, "ground_state": {"method": "r²SCAN+rVV10", "program": "our DFT code", "energy_above_hull_meV_per_atom": 227, "magnetic_order": "none"}, "notes_on_the_results": {"notes": ["What a shell has below the lowest energy that is counted, as in the 2s bands of N, O and F, is left out, so its count can be short. That limit may run through a band here, so the marks and centres of C 2p and H 1s may depend on it."]}, "run_times": {"this_property": ["Our DFT code, r²SCAN+rVV10 single point with density of states (50 atoms, 48 k-points, 320-point k-mesh for the density of states): 80 s on 16 vCPUs (AMD EPYC)."]}}